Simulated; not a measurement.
{"formula": "SrPt2O4", "space_group": "P-1", "property": "relaxed structure and formation energy", "method": {"name": "r²SCAN", "program": "our DFT code", "known_error": "On oxides and halides in our tests, it missed measured formation enthalpies by 0.07 eV per atom and volumes by 1% on average. Its competing phases and elements may have used any of our builds. Put on one zero, their energies agreed within 0.13 meV per atom in nine of ten, but about one magnetic run in fifty ended in another state."}, "notes": ["A learned potential took the relaxation's first steps, and DFT finished it. No distortion of lower symmetry was looked for, except any that an order of spins or orbitals brings, so the crystal may be unstable against one.", "The values with spin–orbit coupling rest on a further run, with no atom moved and the spins started along c. All the others leave it out. In our tests on six compounds, our DFT code and VASP differed by 0.01 eV per atom on average in the coupling's effect on the formation energy.", "The hull is built from a list of measured and predicted phases of these elements, in the same method. Most of those were relaxed by a learned potential and then loosely by DFT, which in a few left the potential's cell as it was.", "In our tests the cohesive energies of 22 transition metals missed by 0.4 eV per atom on average, and a compound carries its elements' errors in proportion.", "The states at the Fermi level are averaged over about 0.1 eV.", "A label such as Pt1 counts that element's sites, in the structure's order.", "The formation energy is relative to fcc Sr (ferromagnetic in r²SCAN, unlike the real metal; the moments lower that metal by about 8 meV per Sr atom), fcc Pt and O₂ molecules.", "Without a U, r²SCAN can turn an insulating oxide or halide with moments into a metal.", "r²SCAN can give a metal moments that are too large, or that the real one lacks, and can choose the wrong order."], "caution": "Some of these results are doubtful; see the notes after them.", "values": {"formation_energy_eV_per_atom": -1.447, "energy_above_hull_meV_per_atom": 0, "cohesive_energy_eV_per_atom": 4.95, "band_gap_eV": 0.0, "states_at_fermi_level_per_eV_per_atom": 0.2, "unenhanced_sommerfeld_coefficient_mJ_per_K2_per_mol_of_atoms": 0.46, "density_g_per_cm3": 9.65, "volume_Å3_per_atom": 13.32, "magnetic_order": "antiferromagnetic", "kind_of_order_is_decided_in_this_method": false, "net_moment_μB_per_formula_unit": 0.0, "formation_energy_with_spin_orbit_eV_per_atom": -1.46, "band_gap_with_spin_orbit_eV": 0.0, "states_at_fermi_level_with_spin_orbit_per_eV_per_atom": 0.26, "dimensions_of_bonding": 3, "is_polar": false, "nearest_neighbours_Å": {"Pt–O": 1.97, "Sr–O": 2.49}, "neighbours": {"Sr": "7 O at 2.49 to 2.69 Å", "Pt1": "6 O (2 at 2.00 and 4 at 2.04 Å) [PtO₆ octahedron, angles 79 to 101°]", "Pt2": "4 O (2 at 1.99 and 2 at 2.01 Å) [PtO₄ square, angles 83 to 97°]", "Pt3": "4 O (2 at 2.02 and 2 at 2.04 Å) and 2 Pt at 2.80 Å [PtO₄ square, angles 79 to 101°]", "Pt4": "4 O (2 at 1.97 and 2 at 1.98 Å) and 2 Pt at 2.80 Å [PtO₄ square]", "O1, O3 and O4": "2 Pt at 1.97 to 2.04 Å (99 to 118° apart) and 2 Sr at 2.49 to 2.69 Å", "O2": "3 Pt (1 at 2.01, 1 at 2.02 and 1 at 2.04 Å) and 1 Sr at 2.63 Å"}, "shortest_distances_of_other_pairs_Å": {"Sr–Pt": 3.28, "Sr–Sr": 3.66}, "lowest_mixture_of_other_formulas": [{"formula": "Sr2Pt3O8", "space_group": "C2/m", "share_of_atoms": 0.929, "formation_energy_eV_per_atom": -1.494, "structure_is_from": "Alexandria"}, {"formula": "Pt", "share_of_atoms": 0.071}], "energy_above_that_mixture_meV_per_atom": -59}, "structure": {"cell": {"a": 5.606, "b": 6.19, "c": 6.697, "alpha": 116.61, "beta": 95.93, "gamma": 109.68}, "sites": [["Sr", "2i", 0.3682, 0.7453, 0.6406], ["Pt", "1a", 0, 0, 0], ["Pt", "1b", 0, 0, 0.5], ["Pt", "1c", 0, 0.5, 0], ["Pt", "1e", 0.5, 0.5, 0], ["O", "2i", 0.037, 0.3727, 0.229], ["O", "2i", 0.138, 0.8983, 0.2226], ["O", "2i", 0.3525, 0.3144, 0.6553], ["O", "2i", 0.367, 0.1511, 0.9802]], "relaxed_in": "r²SCAN", "before_relaxation": {"source": "a guess, made by putting other elements into another crystal's structure, and relaxing or resizing it with learned potentials", "space_group": "P-1", "cell": {"a": 5.631, "b": 6.189, "c": 6.702, "alpha": 116.5, "beta": 96.11, "gamma": 109.6}, "sites": [["Sr", "2i", 0.3701, 0.7482, 0.6406], ["Pt", "1a", 0, 0, 0], ["Pt", "1b", 0, 0, 0.5], ["Pt", "1c", 0, 0.5, 0], ["Pt", "1e", 0.5, 0.5, 0], ["O", "2i", 0.0354, 0.3716, 0.2273], ["O", "2i", 0.1335, 0.8969, 0.2228], ["O", "2i", 0.3499, 0.3179, 0.6536], ["O", "2i", 0.3653, 0.1497, 0.9806]]}}, "notes_on_the_results": {"notes": ["Through its 7 O, Sr shares edges with 3 Sr and 4 Pt, and corners with 7 Pt. Through its 4 to 6 O, each Pt shares edges with 0 to 4 Sr and 0 to 2 Pt, and corners with 2 to 6 Sr and 2 to 6 Pt (Pt–O–Pt 112 to 118°).", "Another structure of this formula, one from Alexandria in space group I4_1/a, lies 36 meV per atom above the crystal.", "The relaxed crystal is itself among the listed phases, one built by analogy with a form of PbPt₂O₄.", "The magnetic order is undecided, since the lowest states are too close to rank with confidence.", "It has no gap, as the valence and conduction bands overlap, by at least 0.59 eV.", "With spin–orbit coupling it has no gap, as the valence and conduction bands overlap by at least 0.56 eV. Without it there is none, as they overlap by at least 0.59 eV. The two overlaps come from different k-points, so a change in them needn't all be the coupling's.", "The moments vanish in a run with spin–orbit coupling, so the magnetic order that is given may exist only without it."]}, "run_times": {"relaxation_and_ground_state": ["The learned potential PET-MAD, first guess at the structure, which DFT may not use (14 atoms): 12 s on 4 vCPUs (Intel Xeon).", "Our DFT code, r²SCAN single point, 20 runs: from 10 s (14 atoms, 4×4×4 k-mesh, spin-polarised) to 2.2 min (28 atoms, 288 k-points, spin-polarised) on 16 vCPUs (AMD EPYC), summing to 8.2 min.", "Our DFT code, r²SCAN single point (14 atoms, 120 k-points, light settings): 15 s on 4 vCPUs (AMD EPYC).", "Our DFT code, r²SCAN relaxation, 5 runs: from 42 s (14 atoms, 240 k-points, spin-polarised, 5 steps) to 3.8 min (28 atoms, 288 k-points, spin-polarised, 5 steps) on 16 vCPUs (AMD EPYC), summing to 8.9 min.", "Our DFT code, r²SCAN single point with band energies, 3 runs (28 atoms, 288 k-points, spin-polarised): from 2.2 min (bands at 22 k-points) to 4.0 min (bands at 322 k-points) on 16 vCPUs (AMD EPYC), summing to 8.9 min.", "Our DFT code, r²SCAN single point with density of states (28 atoms, 60 k-points, 480-point k-mesh for the density of states, spin-polarised): 74 s on 16 vCPUs (AMD EPYC).", "Our DFT code, r²SCAN+SOC single point with density of states (28 atoms, 60 k-points, 480-point k-mesh for the density of states): 28 min on 16 vCPUs (AMD EPYC).", "Our DFT code, r²SCAN+SOC single point with band energies (28 atoms, 60 k-points, bands at 15 k-points): 11 min on 16 vCPUs (AMD EPYC).", "Together these used 18 vCPU-hours."]}}